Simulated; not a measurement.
{"title": "First ligand exchange, on chlorinated α-Al₂O₃(0001), with 5.1 terminal Cl and 5.1 bridging OH per nm²: GaMe₃ binds at O–H and loses Me as CH₄", "sort": "first ligand exchange", "process": "Steps of this sort occur in a precursor's half-cycle of atomic layer deposition. These molecules and this surface are one of many combinations that were calculated for comparison, and need not be a working process.", "equation": "O–H* + GaMe₃ → O–GaMe₂* + CH₄", "notation": "A star marks what is bound to the surface. Me is methyl.", "surface": "chlorinated α-Al₂O₃(0001), with 5.1 terminal Cl and 5.1 bridging OH per nm²", "molecules": ["GaMe₃, trimethylgallium (TMGa)", "CH₄, methane"], "series": [{"series": "on several surfaces: GaMe₃ binds at X–H and loses Me as CH₄", "what_changes": "the surface", "here": "chlorinated α-Al₂O₃(0001), with 5.1 terminal Cl and 5.1 bridging OH per nm²"}, {"series": "on chlorinated α-Al₂O₃(0001), with 5.1 terminal Cl and 5.1 bridging OH per nm²: MMe₃ binds at O–H and loses Me as CH₄", "what_changes": "the central atom M", "here": "Ga"}], "method": {"slab": "The slab was cut from the bulk crystal, with 4 Al–O₃–Al layers, of which the lowest is held. One HCl was split at each outer Al. Its back has the same ending, which is held too. The cell has r²SCAN+rVV10's own lattice constants. For this record DFT relaxed all but the 49 held atoms of the slab's 168 (Al₅₆H₁₄O₈₄Cl₁₄), in a periodic cell of 12.58 by 12.58 Å at 120° (1.37 nm²) that is 30 Å high.", "dft": "Plane-wave PAW DFT in our DFT code, with a cutoff of 540 eV (around which the plane waves fade out), the Γ point alone, Gaussian smearing of 0.01 eV and a dipole correction. Each gas is one molecule in a box, at the same cutoff. Structures were converged on r²SCAN+rVV10's own forces, to 0.03 eV/Å unless a doubt says otherwise, by our optimiser, in which a learned potential only chooses the next point. Each energy is then a single point with a search for lower electronic states, magnetic ones included. The values in HSE06-D3(BJ), rev-vdW-DF2, RPBE and ωB97M-V are such single points on r²SCAN+rVV10's structures, and not those methods' own minima or saddles. RPBE has no dispersion term, so can put a state that dispersion binds, as it does a large adsorbed molecule, far too high.", "search": "Paths were searched with the potential PET-MAD (PET-MAD-S 1.6, learned from r²SCAN without spin), with D3(BJ) added. From 12 choices of reacting atoms it relaxed 394 poses with the bonds half made, tried to climb from 58 of them to saddles, and drove the bonds from 78 other starts, and found 3 paths, repeats included. The choices were of these sorts: at an OH bonded to three Al, with that group's own hydrogen; at an O atom bonded to three Al, with the proton of a neighbour, an OH bonded to three Al; at an OH bonded to three Al, with that group's own hydrogen, from a start that also touches an O atom bonded to three Al. A second learned potential made 102 further searches for saddles and relaxed 200 poses of the adsorbed gas. 2 of the lowest paths were then tried in DFT. A path, or another reaction altogether, may exist.", "warnings": "The optimiser's points go through the program's interface for dynamics, which can warn of a trajectory's energy whenever the search jumps to an unrelated structure. A real change of electronic state at a given structure shows against its single point, and is then listed as a doubt."}, "known_errors": ["This sort of step missed our check against measurements. Against 4 measured apparent activation energies, of silanes with silica's OH and of water with Al–CH₃, with zero-point terms added, r²SCAN+rVV10 was off by 0.27 eV on average (31% of their mean size), and too low in 2. On the same structures the error was 0.26 eV (30%) in HSE06-D3(BJ), 0.28 eV (33%) in rev-vdW-DF2, 0.48 eV (56%) in RPBE. Of 5 differences over 0.3 eV between those cases, r²SCAN+rVV10 had the right sign in 3, and was off by 0.45 eV (55%) on average. One reference was measured in supercritical CO₂, and one is our slope through two measured rates. No barrier of a metal precursor, or on a nitride, was checked. As a rough test of energies, one molecule's ligand exchanges in r²SCAN+rVV10 released this share of a whole cycle's measured heat, which includes the film's condensation: 72% for Al₂O₃.", "In 97 random steps of this kind, searched with one potential, a second search with twice the tries found a path more than 0.1 eV lower, or one with no barrier, in 16, where barriers averaged 0.9 eV. Three slower ones hadn't ended, and neither search can find a mechanism that wasn't among its routes.", "On our structures, mostly of non-metals, VASP's single points repeated 133 of r²SCAN+rVV10's barriers to 0.008 eV on average (1% of their mean size), and 159 reaction energies to 0.012 eV (1%). A finer k-mesh moved such values by under 0.01 eV on average (under 1%), and by 0.17 eV at most.", "Energies are electronic ones, extrapolated to no smearing, with no zero-point, thermal or entropy terms and no spin–orbit coupling. They hold for this slab and coverage, and the slab's size wasn't varied for this case."], "reacting_bonds": {"where_the_product's_search_began": "at an O atom bonded to three Al, with the proton of a neighbour, an OH bonded to three Al", "bonds_to_form": ["H158–C170", "Ga169–O137"], "bonds_to_break": ["O141–H158", "Ga169–C170"]}, "outcome": "No path for this step was found, so the barrier is unknown. One search ended thus: “The path has a hump, at which no saddle was found.” The product is the lowest that a separate search with the potential found, relaxed by DFT.", "values": [{"quantity": "barrier", "definition": "No path was found.", "eV": null}, {"quantity": "adsorption energy", "definition": "The energy of the adsorbed complex less that of the reactants apart. It's negative where the gas binds, before it reacts. Only places near the reacting sites were searched.", "eV": {"r²SCAN+rVV10": -0.46, "HSE06-D3(BJ)": -0.51, "rev-vdW-DF2": -0.35, "RPBE": 0.67, "ωB97M-V": -0.47}, "agreement": "The slab's 4 methods with dispersion agree on the sign, and span 0.16 eV, or 35% of r²SCAN+rVV10's value. RPBE, without dispersion, has the opposite sign to r²SCAN+rVV10."}, {"quantity": "reaction energy", "definition": "The energy of the products apart less that of the reactants apart. It's negative where the step releases energy.", "eV": null, "withheld_because": ["The surface after the step isn't the equation's product, since Ga169–O137 parted again as it relaxed."]}], "states": {"about": "All of these are r²SCAN+rVV10's, unless a key names another method. An atom's number is its place in the cell, and a bonded neighbour is any atom within about 1.3 times the sum of the covalent radii, which at a saddle can be a mere contact. Energies count from the surface before the step, with any arriving gas far away. Stiff vibrations are the harmonic ones above 1300 cm⁻¹, of the atoms around the reacting bonds alone. A slab's gap and edges are those of the whole thin slab at its k-points, surface states and underside included, so they aren't the material's own. Where a molecule has no bound empty level, its LUMO is a state of its box. The dipole is the whole cell's, and is positive where its positive end is on top.", "in_order": [{"state": "the surface before the step", "is": "a minimum", "lengths_Å": {"O141–H158": 0.97}, "stiff_vibrations_per_cm": [3627], "bonded_neighbours_Å": {"O137": "Al154 1.74, Al121 1.78, Al115 1.88", "O141": "H158 0.97, Al151 1.84, Al122 1.93, Al115 2.12", "H158": "O141 0.97"}, "bader_charges_e": {"O137": -1.72, "O141": -1.52, "H158": 0.62}, "gap_eV": {"r²SCAN+rVV10": 5.96, "HSE06-D3(BJ)": 6.88}, "band_edges_from_the_vacuum_eV": {"r²SCAN+rVV10": {"highest_filled": -8.77, "lowest_empty": -2.81}, "HSE06-D3(BJ)": {"highest_filled": -9.45, "lowest_empty": -2.58}}, "dipole_e_Å": -0.01}, {"state": "the arriving gas", "is": "a molecule of GaC₃H₉", "lengths_Å": {"Ga169–C170": 1.96}, "stiff_vibrations_per_cm": [1450, 1453, 3023, 3089, 3117], "bonded_neighbours_Å": {"Ga169": "C170 1.96, C178 1.96, C174 1.96", "C170": "H173 1.09, H172 1.09, H171 1.09, Ga169 1.96"}, "bader_charges_e": {"Ga169": 1.31, "C170": -0.41}, "homo_lumo_gap_eV": {"r²SCAN+rVV10": 5.44, "HSE06-D3(BJ)": 6.18}}, {"state": "the adsorbed complex", "is": "a minimum off the path, the lowest that was found with the gas whole, which may lie at another site", "energy_eV": -0.46, "lengths_Å": {"Ga169–C170": 2.0, "Ga169–Cl166": 2.84, "C170–H155": 2.04}, "stiff_vibrations_per_cm": [1432, 1447, 3010, 3125, 3138, 3601], "bonded_neighbours_Å": {"H155": "O144 0.99", "Cl166": "Al148 2.12", "Ga169": "C178 1.95, C174 1.95, C170 2.00", "C170": "H171 1.09, H173 1.09, H172 1.09, Ga169 2.00"}, "bader_charges_e": {"H155": 0.61, "Cl166": -0.81, "Ga169": 1.33, "C170": -0.43, "sum over the atoms from the gas": 0.03}, "gap_eV": {"r²SCAN+rVV10": 4.34, "HSE06-D3(BJ)": 5.13}, "dipole_e_Å": 0.26}, {"state": "the surface after the step", "is": "a minimum", "lengths_Å": {"Ga169–O137": 4.29}, "bonded_neighbours_Å": {"O137": "Al154 1.71, Al121 1.78, Al115 1.89", "O141": "Al151 1.72, Al122 1.79, Al115 1.87", "Ga169": "C178 1.92, C174 1.92, Cl168 2.50, Cl163 2.67"}, "bader_charges_e": {"O137": -1.72, "O141": -1.72, "Ga169": 1.35}, "gap_eV": {"r²SCAN+rVV10": 5.29, "HSE06-D3(BJ)": 6.22}, "band_edges_from_the_vacuum_eV": {"r²SCAN+rVV10": {"highest_filled": -7.32, "lowest_empty": -2.03}, "HSE06-D3(BJ)": {"highest_filled": -7.98, "lowest_empty": -1.76}}, "dipole_e_Å": 1.11, "other_bonds_since_the_reactants": "Cl163–Ga169 and Cl168–Ga169 formed"}, {"state": "the leaving gas", "is": "a molecule of CH₄", "lengths_Å": {"H158–C170": 1.09}, "bonded_neighbours_Å": {"H158": "C170 1.09", "C170": "H172 1.09, H173 1.09, H158 1.09, H171 1.09"}, "bader_charges_e": {"H158": -0.01, "C170": 0.02}, "homo_lumo_gap_eV": {"r²SCAN+rVV10": 9.73, "HSE06-D3(BJ)": 10.18}}]}, "structures": {"about": "Positions in Å of the reacting groups and the atoms that hold them, with the vacuum along +z. The slab is periodic in its plane, so two bonded atoms may be printed a cell apart. The minima and saddles are r²SCAN+rVV10's.", "the surface before the step": "Al115 7.15 -1.04 14.00; Al121 8.14 1.46 14.34; Al122 9.04 -3.20 14.34; O137 6.98 0.41 15.18; O141 8.67 -1.61 15.36; Al151 10.03 -0.49 15.90; Al154 5.54 1.06 15.90; H158 8.13 -1.72 16.16; Cl163 5.52 1.15 17.98; Cl168 10.04 -0.41 17.98", "the surface after the step": "Al115 7.22 -1.09 14.11; Al121 8.14 1.47 14.32; Al122 9.03 -3.16 14.36; O137 7.00 0.44 15.21; O141 8.63 -1.63 15.20; Al151 9.87 -0.58 15.76; Al154 5.56 1.08 15.86; Cl163 5.93 1.44 17.99; Cl168 9.83 -0.39 17.98; Ga169 7.91 0.35 19.40; C174 8.66 1.90 20.27; H175 7.95 2.73 20.25; H176 9.59 2.21 19.81; H177 8.84 1.62 21.31; C178 6.94 -1.25 19.80; H179 7.63 -2.06 20.06; H180 6.29 -1.04 20.64; H181 6.34 -1.57 18.95"}, "run_times": ["search for the step's paths with the learned potential PET-MAD and D3(BJ), 2 runs (181 atoms): 16,803 to 41,883 s each on 16 vCPUs (AMD EPYC).", "first guesses at the step's saddles with the learned potential PET-MAD and D3(BJ), 2 runs (181 atoms): 1,049 to 1,072 s each on 16 vCPUs (AMD EPYC).", "searches for saddles and their ends with a learned potential, and not DFT, 4 runs (181 atoms): 19 to 560 s each on one shared H100.", "relaxations with a learned potential, and not DFT, 3 runs (176 to 181 atoms): 36 to 72 s each on one shared H100.", "checks of the proposed structures with the learned potential PET-MAD and D3(BJ), 2 runs (181 atoms): 55 to 60 s each on 8 vCPUs (AMD EPYC, Intel Xeon).", "search for the lowest product with the learned potential PET-MAD and D3(BJ) (181 atoms): 843 s on 16 vCPUs (AMD EPYC).", "r²SCAN+rVV10 relaxation in our DFT code, with the learned potential PET-MAD choosing the steps, 8 runs (168 to 181 atoms): 51 to 523 s each on 16 vCPUs (AMD EPYC, Intel Xeon).", "r²SCAN+rVV10 single point in our DFT code, with a search for lower electronic states, 8 runs (168 to 181 atoms): 76 to 340 s each on 16 vCPUs (AMD EPYC, AMD EPYC 9755, Intel Xeon).", "r²SCAN+rVV10 relaxation of a molecule in our DFT code, with the learned potential PET-MAD choosing the steps, 3 runs (5 to 13 atoms): 15 to 44 s each on 8 vCPUs (AMD EPYC, Intel Xeon).", "r²SCAN+rVV10 single point of a molecule in our DFT code, with a search for lower electronic states, 3 runs (5 to 13 atoms): 16 to 37 s each on 8 vCPUs (AMD EPYC).", "rev-vdW-DF2 single point of a molecule in our DFT code, with a search for lower electronic states, 2 runs (5 to 13 atoms): 17 to 20 s each on 8 vCPUs (AMD EPYC, Intel Xeon).", "RPBE single point of a molecule in our DFT code, with a search for lower electronic states, 2 runs (5 to 13 atoms): 6 to 11 s each on 8 vCPUs (AMD EPYC, AMD EPYC 9755).", "HSE06-D3(BJ) single point of a molecule in our DFT code, with a search for lower electronic states, 2 runs (5 to 13 atoms): 12 to 38 s each on 8 vCPUs (AMD EPYC, AMD EPYC 9755).", "ωB97M-V single point of a molecule in our DFT code, with a search for lower electronic states, 2 runs (5 to 13 atoms): 54 to 98 s each on 8 vCPUs (AMD EPYC, AMD EPYC 9755).", "rev-vdW-DF2 single point in our DFT code, with a search for lower electronic states, 5 runs (168 to 181 atoms): 41 to 95 s each on 16 vCPUs (AMD EPYC, AMD EPYC 9755, Intel Xeon, Intel Xeon 6975P-C).", "RPBE single point in our DFT code, with a search for lower electronic states, 5 runs (168 to 181 atoms): 35 to 58 s each on 16 vCPUs (AMD EPYC, AMD EPYC 9755, Intel Xeon, Intel Xeon 6975P-C).", "HSE06-D3(BJ) single point in our DFT code, with a search for lower electronic states, 5 runs (168 to 181 atoms): 15 to 27 s each on one H100.", "ωB97M-V single point in our DFT code, with a search for lower electronic states, 5 runs (168 to 181 atoms): 31 to 39 s each on one H100.", "r²SCAN+rVV10 force constants by finite differences in our DFT code, 5 runs (168 to 181 atoms): 639 to 1,167 s each on 16 vCPUs (AMD EPYC, Intel Xeon, Intel Xeon 6975P-C).", "r²SCAN+rVV10 force constants by finite differences in our DFT code, 2 runs (5 to 13 atoms): 91 to 155 s each on 8 vCPUs (AMD EPYC, Intel Xeon).", "r²SCAN+rVV10 search for saddles and their ends in our DFT code, with the learned potential PET-MAD choosing the steps (181 atoms): 11,568 s on 16 vCPUs (Intel Xeon)."]}